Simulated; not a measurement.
{"formula": "AgSbAsO6", "space_group": "C2/c", "property": "band gap and magnetic moments under pressure", "method": {"name": "r²SCAN, from cells of slightly less and more volume with the shape and atoms relaxed, at 0 K", "program": "dft", "known_error": "In our tests of r²SCAN on nine mostly stiff crystals without moments, the gap's dE/d ln V was on average 1.0 eV from the measured one and its dE/dP 7 meV per GPa, though a soft crystal's error per GPa can be many times that, and those tests say nothing of a magnet's slopes."}, "notes": ["The slopes leave out spin–orbit coupling, which can change them.", "The remaining notes are on the crystal's structure and ground state.", "r²SCAN can choose the wrong magnetic order, or give one to a crystal that really has none."], "caution": "Some of these results are doubtful; see the notes after them.", "values": {"gap_slope_with_pressure_meV_per_GPa": -9.4, "gap_slope_with_log_volume_eV": 0.92, "least_direct_gap_slope_with_log_volume_eV": 0.26, "log_moment_slope_with_log_volume": -0.09, "hydrostatic_bulk_modulus_GPa": 98.3}, "structure": {"cell": {"a": 5.004, "b": 8.95, "c": 9.625, "beta": 92.28}, "sites": [["Ag", "4a", 0, 0, 0], ["Sb", "4e", 0, 0.3023, 0.25], ["As", "4e", 0, 0.6346, 0.25], ["O", "8f", 0.1413, 0.4793, 0.3564], ["O", "8f", 0.1788, 0.2282, 0.8565], ["O", "8f", 0.2055, 0.1496, 0.3625]], "relaxed_in": "r²SCAN", "starting_structure": "a calculated one from the Alexandria database"}, "ground_state": {"method": "r²SCAN", "program": "dft", "energy_above_hull_meV_per_atom": 33, "band_gap_eV": 0.61, "band_gap_with_spin_orbit_eV": 0.6, "magnetic_order": "antiferromagnetic"}, "notes_on_the_results": {"notes": ["With 2% less and more volume (steps of 0.02 in ln V), and the shape and atoms relaxed, in the same magnetic order, the pressure changes by +2.11 and −1.82 GPa, which is a bulk modulus of 98.3 GPa. Each 1% of volume changes a by 0.11%, b by 0.20% and c by 0.71%, and the angles too.", "The r²SCAN gap changes by −20 meV when squeezed and by +17 meV when stretched, so dE/d ln V is 0.92 eV and dE/dP is −9.4 meV per GPa.", "The least direct gap changes by −8 meV when squeezed and by +3 meV when stretched, so its dE/d ln V is 0.26 eV and its dE/dP is −2.6 meV per GPa. The two sides differ, so that slope is rough.", "The integral of the spin density's size, which is 0.11 μB per atom, changes by +0.15% when squeezed and by −0.22% when stretched, so d ln m/d ln V is −0.09.", "A slope of under 1 eV in the volume is within the method's error, so even its sign is unsure.", "The remaining notes are on the crystal's structure and ground state.", "The crystal's relaxation began in space group P-31c with 18 atoms in the primitive cell, and didn't keep that symmetry.", "Against the structure on which the magnetic orders were first compared, the lowest one's relaxation strains the crystal by up to 2.6% and shifts atoms by up to 0.34 Å.", "Without a U, the gap in r²SCAN of a compound with moments on an open d shell can be several times too narrow."]}, "run_times": {"this_property": ["r²SCAN relaxation in a fixed cell, 7 runs (36 atoms, 96 k-points, spin-polarised): from 67 s (1 step) to 3.2 min (6 steps) on 16 vCPUs (AMD EPYC), summing to 15 min.", "r²SCAN single point, 3 runs (18 atoms, 180 k-points, spin-polarised): 17 to 29 s each on 16 vCPUs (AMD EPYC), summing to 69 s.", "r²SCAN single point with band energies, 3 runs (18 atoms, 180 k-points, bands at 98 k-points, spin-polarised): 23 to 32 s each on 16 vCPUs (AMD EPYC), summing to 81 s.", "Together these used 4.7 vCPU-hours."]}}